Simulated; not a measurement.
{"formula": "Li2MnCl4", "space_group": "Imma", "property": "orbital make-up of the electronic states", "method": {"name": "r²SCAN+U (U = 1.7 eV on Mn), with Löwdin's projections of the states", "program": "our DFT code", "known_error": "In our tests on eleven compounds of Cr to Ni, VASP's U, which acts on other orbitals than our DFT code's, gave the d states 1 to 9 points more of the valence edge, in one made the lowest empty state another band's, and moved the d states' centre up by up to 0.4 eV and the anion's p down by up to 0.6 in the five where those were compared, while another choice of orbitals often changes a share by 10 to 60% of itself."}, "notes": ["Our DFT code projects the states on free atoms' orbitals, made orthogonal by Löwdin's method, and our own script averages over energy, so counts and shares are approximate.", "A shell's centre is the mean energy of the middle 80% of its filled states, over all its element's atoms, and its marks are the means around their 10% and 90% points. Its count includes its share of the bonds, so a formally empty shell has one too.", "Energies are from the valence-band top, and states are counted down to −12 eV, or −17 for Cl 3p. A shell may have gaps between its marks, so its centre is a mean and needn't be a level. Weight in a distant band can pull a mark far out, and the centre too.", "The U lowers the filled states of the shell that it acts on and raises the empty ones, so these figures depend on its size.", "The shares of the highest filled and the lowest empty state are means over any states that are degenerate with them. Those within 0.3 eV can differ, since a flatter band nearby can outweigh that state.", "The rest of the states lies in shells that aren't named, such as most elements' outer s, or in no orbital, as between the atoms. Most metals' empty p shells aren't projected on, so their neighbours' counts and shares take in part of that weight.", "The remaining notes are on the crystal's structure and ground state.", "In our tests on five chlorides and bromides, the gap in r²SCAN with a U was up to 1.5 eV too narrow.", "r²SCAN+U can choose the wrong magnetic order, or give one to a crystal that really has none."], "values": {"filled_shells": {"Mn 3d": {"electrons_per_atom": 5.2, "centre_eV": -2.67, "lower_mark_eV": -3.9, "upper_mark_eV": -0.5}, "Cl 3p": {"electrons_per_atom": 5.7, "centre_eV": -2.21, "lower_mark_eV": -3.7, "upper_mark_eV": -1.0}}, "shares_within_0.3_eV_of_the_valence_band_top_percent": {"Cl 3p": 64, "Mn 3d": 35, "the rest": 2}, "shares_within_0.3_eV_of_the_conduction_band_bottom_percent": {"Mn 3d": 90, "Cl 3p": 1, "the rest": 9}, "shares_of_the_highest_filled_state_percent": {"Cl 3p": 64, "Mn 3d": 34, "the rest": 2}, "shares_of_the_lowest_empty_state_percent": {"Mn 3d": 89, "Cl 3p": 1, "the rest": 10}}, "structure": {"cell": {"a": 7.358, "b": 7.492, "c": 10.462}, "sites": [["Li", "4c", 0.25, 0.25, 0.25], ["Li", "4e", 0, 0.25, 0.6398], ["Mn", "4a", 0, 0, 0], ["Cl", "8h", 0, 0.0152, 0.2391], ["Cl", "8i", 0.2399, 0.25, 0.002]], "relaxed_in": "r²SCAN+U (U = 1.7 eV on Mn)", "starting_structure": "a calculated one from the Materials Project"}, "ground_state": {"method": "r²SCAN+U", "program": "our DFT code", "energy_above_hull_meV_per_atom": 0, "magnetic_order": "antiferromagnetic"}, "run_times": {"this_property": ["Our DFT code, r²SCAN+U single point with density of states (28 atoms, 48 k-points, 384-point k-mesh for the density of states, spin-polarised): 63 s on 16 vCPUs (AMD EPYC)."]}}